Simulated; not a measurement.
{"formula": "CdMnAl4Se8", "space_group": "P-4", "property": "band gap", "method": {"name": "HSE06, without phonons or spin–orbit coupling", "program": "dft", "known_error": "In our tests on eight chalcogenides of divalent manganese, HSE06 missed the measured gap by 0.3 eV on average, and was about 1 eV too narrow in the one oxide."}, "notes": ["Whether the gap is direct is judged in the zone of the magnetic cell, which is twice as large as the crystal's primitive cell and folds its bands.", "Excitations within a partly filled d shell can absorb light far below this gap.", "The remaining notes are on the crystal's structure and ground state.", "r²SCAN+rVV10 can choose the wrong magnetic order, or give one to a crystal that really has none."], "structure": {"cell": {"a": 5.725, "c": 10.726}, "sites": [["Cd", "1a", 0, 0, 0], ["Mn", "1d", 0.5, 0.5, 0.5], ["Al", "1b", 0, 0, 0.5], ["Al", "1c", 0.5, 0.5, 0], ["Al", "2g", 0, 0.5, 0.2517], ["Se", "4h", 0.2357, 0.2411, 0.6323], ["Se", "4h", 0.2632, 0.7269, 0.861]], "relaxed_in": "r²SCAN+rVV10", "starting_structure": "a calculated one, made by putting other elements into a structure from the Materials Project or the Crystallography Open Database and relaxing it with the learned potential PET-OMat"}, "values": {"band_gap_eV": 3.18, "gap_type": "indirect", "least_direct_gap_eV": 3.25}, "ground_state": {"method": "r²SCAN+rVV10", "program": "dft", "energy_above_hull_meV_per_atom": 0, "band_gap_eV": 2.53, "magnetic_order": "antiferromagnetic"}, "run_times": {"this_property": ["HSE06 single point with band energies (28 atoms, 12 k-points, bands at 7 k-points, spin-polarised): 2.4 min on 32 vCPUs (AMD EPYC)."]}}